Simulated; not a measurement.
{"series": "Responses to fields and strains: Fluorite oxides with 4 Ce on cation sites, in a cell of 32 formula units, as a (001) film at +2% strain", "what_changes": "the host", "about": "These values are gathered from the members' own records, and the series may have further members that aren't given here. A pair of members is compared in the methods that have both. The methods disagree on it if two put it in opposite orders, each by more than any stated margin, and it's otherwise too close to tell if one is within that margin. Signs are counted likewise. A percentage is null where the mean size is within the margin. Agreement between methods doesn't show that they're right.", "quantities": [{"quantity": "the polar phase's static permittivity normal to the film", "methods_and_checks": ["DFT, for one domain at 0 K, from structures that the learned potential PET-MAD proposed. Each functional has its own relaxations. Against measurements, the static permittivity of stress-free cells in r²SCAN+rVV10 had errors of −31 to +145% (8 values) in HfO2 and its alloys and −11 to +27% (6 values) in ZrO2 and its alloys."], "members": [{"member": "Hf0.5Zr0.5O2", "r²SCAN+rVV10": 29.8, "r²SCAN": 31.4, "PBEsol": 31.0, "LDA": 28.7}, {"member": "HfO2", "r²SCAN+rVV10": 27.0, "r²SCAN": 28.8, "PBEsol": 28.3, "LDA": 26.2}, {"member": "ZrO2", "r²SCAN+rVV10": 33.6, "r²SCAN": 35.2, "PBEsol": 34.6, "LDA": 32.0}], "agreement": {"margin": 0.3, "all methods": {"on_each_member's_sign": {"agree": 3, "disagree": 0}, "on_each_pair's_order": {"agree": 3, "disagree": 0}}, "r²SCAN against r²SCAN+rVV10": {"on_each_member's_sign": {"agree": 3, "disagree": 0}, "on_each_pair's_order": {"agree": 3, "disagree": 0}, "mean_difference": 1.67, "mean_absolute_difference_as_percent_of_the_mean_size": 5.5, "mean_absolute_difference_in_changes_between_members_as_percent_of_their_mean_size": 3.0}, "PBEsol against r²SCAN+rVV10": {"on_each_member's_sign": {"agree": 3, "disagree": 0}, "on_each_pair's_order": {"agree": 3, "disagree": 0}, "mean_difference": 1.17, "mean_absolute_difference_as_percent_of_the_mean_size": 3.9, "mean_absolute_difference_in_changes_between_members_as_percent_of_their_mean_size": 4.5}, "LDA against r²SCAN+rVV10": {"on_each_member's_sign": {"agree": 3, "disagree": 0}, "on_each_pair's_order": {"agree": 3, "disagree": 0}, "mean_difference": -1.17, "mean_absolute_difference_as_percent_of_the_mean_size": 3.9, "mean_absolute_difference_in_changes_between_members_as_percent_of_their_mean_size": 12.1}}}, {"quantity": "the polar phase's e33, in C/m²", "methods_and_checks": ["DFT, for one domain at 0 K, from structures that the learned potential PET-MAD proposed. Each functional has its own relaxations. Signs are for an axis along the polarisation, as counted from the fluorite structure. This quantity wasn't checked against measurements in HfO2 or ZrO2."], "members": [{"member": "Hf0.5Zr0.5O2", "r²SCAN+rVV10": -2.34, "r²SCAN": -2.32, "PBEsol": -2.22, "LDA": -2.32}, {"member": "HfO2", "r²SCAN+rVV10": -2.29, "r²SCAN": -2.38, "PBEsol": -2.19, "LDA": -2.22}, {"member": "ZrO2", "r²SCAN+rVV10": -2.5, "r²SCAN": -2.36, "PBEsol": -2.35, "LDA": -2.53}], "agreement": {"margin": 0.015, "all methods": {"on_each_member's_sign": {"agree": 3, "disagree": 0}, "on_each_pair's_order": {"agree": 1, "disagree": 2}}, "r²SCAN against r²SCAN+rVV10": {"on_each_member's_sign": {"agree": 3, "disagree": 0}, "on_each_pair's_order": {"agree": 1, "disagree": 2}, "mean_difference": 0.0233, "mean_absolute_difference_as_percent_of_the_mean_size": 3.5, "mean_absolute_difference_in_changes_between_members_as_percent_of_their_mean_size": 109.5}, "PBEsol against r²SCAN+rVV10": {"on_each_member's_sign": {"agree": 3, "disagree": 0}, "on_each_pair's_order": {"agree": 3, "disagree": 0}, "mean_difference": 0.123, "mean_absolute_difference_as_percent_of_the_mean_size": 5.2, "mean_absolute_difference_in_changes_between_members_as_percent_of_their_mean_size": 23.8}, "LDA against r²SCAN+rVV10": {"on_each_member's_sign": {"agree": 3, "disagree": 0}, "on_each_pair's_order": {"agree": 3, "disagree": 0}, "mean_difference": 0.02, "mean_absolute_difference_as_percent_of_the_mean_size": 1.7, "mean_absolute_difference_in_changes_between_members_as_percent_of_their_mean_size": 47.6}}}, {"quantity": "the polar phase's d33 with its plane clamped, in pm/V", "methods_and_checks": ["DFT, for one domain at 0 K, from structures that the learned potential PET-MAD proposed. Each functional has its own relaxations. Signs are for an axis along the polarisation, as counted from the fluorite structure. This quantity wasn't checked against measurements in HfO2 or ZrO2."], "members": [{"member": "Hf0.5Zr0.5O2", "r²SCAN+rVV10": -7.02, "r²SCAN": -6.96, "PBEsol": -6.84, "LDA": -6.92}, {"member": "HfO2", "r²SCAN+rVV10": -6.66, "r²SCAN": -7.01, "PBEsol": -6.59, "LDA": -6.44}, {"member": "ZrO2", "r²SCAN+rVV10": -7.65, "r²SCAN": -7.16, "PBEsol": -7.37, "LDA": -7.71}], "agreement": {"margin": 0.05, "all methods": {"on_each_member's_sign": {"agree": 3, "disagree": 0}, "on_each_pair's_order": {"agree": 2, "disagree": 0, "too_close_to_tell": 1}}, "r²SCAN against r²SCAN+rVV10": {"on_each_member's_sign": {"agree": 3, "disagree": 0}, "on_each_pair's_order": {"agree": 2, "disagree": 0, "too_close_to_tell": 1}, "mean_difference": 0.0667, "mean_absolute_difference_as_percent_of_the_mean_size": 4.2, "mean_absolute_difference_in_changes_between_members_as_percent_of_their_mean_size": 84.8}, "PBEsol against r²SCAN+rVV10": {"on_each_member's_sign": {"agree": 3, "disagree": 0}, "on_each_pair's_order": {"agree": 3, "disagree": 0}, "mean_difference": 0.177, "mean_absolute_difference_as_percent_of_the_mean_size": 2.5, "mean_absolute_difference_in_changes_between_members_as_percent_of_their_mean_size": 21.2}, "LDA against r²SCAN+rVV10": {"on_each_member's_sign": {"agree": 3, "disagree": 0}, "on_each_pair's_order": {"agree": 3, "disagree": 0}, "mean_difference": 0.0867, "mean_absolute_difference_as_percent_of_the_mean_size": 1.8, "mean_absolute_difference_in_changes_between_members_as_percent_of_their_mean_size": 28.3}}}, {"quantity": "the monoclinic phase's static permittivity normal to the film, with its long axis (when stress-free) in the film's plane and its twofold axis in the film's plane", "methods_and_checks": ["DFT, for one domain at 0 K, from structures that the learned potential PET-MAD proposed. Each functional has its own relaxations. Against measurements, the static permittivity of stress-free cells in r²SCAN+rVV10 had errors of −31 to +145% (8 values) in HfO2 and its alloys and −11 to +27% (6 values) in ZrO2 and its alloys."], "members": [{"member": "Hf0.5Zr0.5O2", "r²SCAN+rVV10": 23.0, "r²SCAN": 23.4, "PBEsol": 23.8, "LDA": 22.8}, {"member": "HfO2", "r²SCAN+rVV10": 21.9, "r²SCAN": 22.2, "PBEsol": 22.7, "LDA": 21.9}, {"member": "ZrO2", "r²SCAN+rVV10": 24.0, "r²SCAN": 24.3, "PBEsol": 24.8, "LDA": 23.5}], "agreement": {"margin": 0.2, "all methods": {"on_each_member's_sign": {"agree": 3, "disagree": 0}, "on_each_pair's_order": {"agree": 3, "disagree": 0}}, "r²SCAN against r²SCAN+rVV10": {"on_each_member's_sign": {"agree": 3, "disagree": 0}, "on_each_pair's_order": {"agree": 3, "disagree": 0}, "mean_difference": 0.333, "mean_absolute_difference_as_percent_of_the_mean_size": 1.5, "mean_absolute_difference_in_changes_between_members_as_percent_of_their_mean_size": 4.8}, "PBEsol against r²SCAN+rVV10": {"on_each_member's_sign": {"agree": 3, "disagree": 0}, "on_each_pair's_order": {"agree": 3, "disagree": 0}, "mean_difference": 0.8, "mean_absolute_difference_as_percent_of_the_mean_size": 3.5, "mean_absolute_difference_in_changes_between_members_as_percent_of_their_mean_size": 0.0}, "LDA against r²SCAN+rVV10": {"on_each_member's_sign": {"agree": 3, "disagree": 0}, "on_each_pair's_order": {"agree": 3, "disagree": 0}, "mean_difference": -0.233, "mean_absolute_difference_as_percent_of_the_mean_size": 1.0, "mean_absolute_difference_in_changes_between_members_as_percent_of_their_mean_size": 23.8}}}, {"quantity": "the tetragonal phase's static permittivity normal to the film, with its fourfold axis in the film's plane", "methods_and_checks": ["DFT, for one domain at 0 K, from structures that the learned potential PET-MAD proposed. Each functional has its own relaxations. Against measurements, the static permittivity of stress-free cells in r²SCAN+rVV10 had errors of −31 to +145% (8 values) in HfO2 and its alloys and −11 to +27% (6 values) in ZrO2 and its alloys."], "members": [{"member": "HfO2", "note": "In every method the tetragonal cell has distorted with the cell's own period, and only 0% of the Hf and Zr that could have eight bonds keep them. That can halve its permittivity.", "r²SCAN+rVV10": 20.6, "r²SCAN": 21.0, "PBEsol": 21.0, "LDA": 20.2}, {"member": "ZrO2", "note": "In every method the tetragonal cell has distorted with the cell's own period, and only 0% of the Hf and Zr that could have eight bonds keep them. That can halve its permittivity.", "r²SCAN+rVV10": 22.6, "r²SCAN": 22.9, "PBEsol": 22.8, "LDA": 21.8}], "agreement": {"margin": 0.2, "all methods": {"on_each_member's_sign": {"agree": 2, "disagree": 0}, "on_each_pair's_order": {"agree": 1, "disagree": 0}}, "r²SCAN against r²SCAN+rVV10": {"on_each_member's_sign": {"agree": 2, "disagree": 0}, "on_each_pair's_order": {"agree": 1, "disagree": 0}, "mean_difference": 0.35, "mean_absolute_difference_as_percent_of_the_mean_size": 1.6, "mean_absolute_difference_in_changes_between_members_as_percent_of_their_mean_size": 5.0}, "PBEsol against r²SCAN+rVV10": {"on_each_member's_sign": {"agree": 2, "disagree": 0}, "on_each_pair's_order": {"agree": 1, "disagree": 0}, "mean_difference": 0.3, "mean_absolute_difference_as_percent_of_the_mean_size": 1.4, "mean_absolute_difference_in_changes_between_members_as_percent_of_their_mean_size": 10.0}, "LDA against r²SCAN+rVV10": {"on_each_member's_sign": {"agree": 2, "disagree": 0}, "on_each_pair's_order": {"agree": 1, "disagree": 0}, "mean_difference": -0.6, "mean_absolute_difference_as_percent_of_the_mean_size": 2.8, "mean_absolute_difference_in_changes_between_members_as_percent_of_their_mean_size": 20.0}}}]}